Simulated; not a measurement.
{"formula": "MgTiN2", "space_group": "R-3m", "property": "large polarons", "method": {"name": "r²SCAN, by Fröhlich's model and Feynman's solution of it, from the band masses, the Born charges and the vibrations at Γ", "program": "dft", "known_error": "In our tests on six simple semiconductors and halides, the electrons' coupling lay within 20% of the value that follows from measurements in five (listed by Devreese, arXiv:cond-mat/0004497) and was half of it in CuCl (whose measured phonon we took from memory), and holes, edges of d or f bands and compounds of Pb, Bi or Po weren't tested."}, "notes": ["Masses are in electron masses, at the polar phonons' energy from each band edge, and α is the Fröhlich coupling. The model leaves out short-range forces, which can trap a carrier whatever its α.", "Here k is in the reciprocal vectors of the cell that is given."], "caution": "Some of these results are doubtful; see the notes after them.", "structure": {"cell": {"a": 3.01, "c": 14.938}, "sites": [["Mg", "3a", 0, 0, 0], ["Ti", "3b", 0, 0, 0.5], ["N", "6c", 0, 0, 0.2431]], "relaxed_in": "r²SCAN", "starting_structure": "a calculated one from the Materials Project"}, "values": {"electron_frohlich_coupling": null, "electron_polaron_binding_meV": null, "electron_polaron_mass_m_e": null, "hole_frohlich_coupling": null, "hole_polaron_binding_meV": null, "hole_polaron_mass_m_e": null, "mean_longitudinal_polar_phonon_meV": null}, "ground_state": {"method": "r²SCAN", "program": "dft", "energy_above_hull_meV_per_atom": 0, "magnetic_order": "none"}, "notes_on_the_results": {"notes": ["A vibration at Γ is imaginary, at 51i cm⁻¹, so the crystal would distort. That vibration's kinetic energy is 52% Ti, 31% N and 17% Mg.", "ε∞ is 9.98. What follows is for the undistorted crystal, and leaves out any vibration that stays imaginary with the long wave's own field. By the others, 1/ε∞ − 1/ε₀, as a mean over directions, is 0.105. The longitudinal polar modes that screen most lie between 24 and 88 meV. One mean stands for them only roughly. Of all this, only ε∞ counts as a value.", "Electrons, at the zone-boundary point k = (0, 0.5, 1): the conductivity mass is 0.47, and α uses ⟨√m⟩² = 0.54. Summed over the polar modes, α is 1.22, and with a mean phonon of 62 meV the length √(ħ/2mω) is 10.7 Å. The polaron is bound by 76.9 meV, and its mass is 0.61. With the band's anisotropy, the coupling is taken to add to the polaron's mass as α = 1.40 would in a round band. By direction and band, the masses run from about 0.31 to 2.0 or more, so one mass stands for them only roughly. None of these numbers for the electrons counts as a value, since the crystal would distort.", "Holes, at Γ: the conductivity mass is 0.48, and α uses ⟨√m⟩² = 0.52, over 2 bands. Summed over the polar modes, α is 1.31, and with a mean phonon of 58 meV the length √(ħ/2mω) is 11.2 Å. The polaron is bound by 77.6 meV, and its mass is 0.62. By direction and band, the masses run from about 0.22 to 2.2 or more, so one mass stands for them only roughly. None of these numbers for the holes counts as a value, since the crystal would distort.", "With so narrow a calculated gap, ε∞ and a light band's mass can be far off, and the polarons' values with them.", "The remaining notes are on the crystal's structure and ground state.", "Learned potentials relaxed some other structures of this formula and put them higher, and DFT didn't calculate them, so one may still be lower.", "At its size, the gap in r²SCAN is typically 20 to 40% too narrow, by our tests, and can be under half the real one."]}, "run_times": {"this_property": ["r²SCAN DFPT Γ-point phonons, permittivity and Born charges with their ground state (4 atoms, 392 k-points, 392-point k-mesh for the field's response in a reduced basis): 94 s on 4 vCPUs (AMD EPYC).", "r²SCAN single point with band energies, 2 runs (4 atoms, 500 k-points): 2 s (bands at 56 k-points) and 3 s (bands at 98 k-points) on 4 vCPUs (AMD EPYC).", "Together these used 6.6 vCPU-minutes."]}}